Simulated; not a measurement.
{"formula": "Mg2Ge", "space_group": "Fm-3m", "property": "surface energy and band edges", "of": {"face": "(3 3 1)", "termination": "Mg, with Ge at 0.37 Å beneath it as cut"}, "method": {"name": "r²SCAN on a slab, with HSE06 for the band edges that are marked so", "program": "dft", "known_error": "In our tests on ten faces, ionisation energies were on average 0.4 eV off in HSE06 and 0.8 in r²SCAN, and up to 1.1 and 1.7 too low (MgO), and seven faces' affinities 0.3 and 0.4 eV off on average, and up to 0.9 and 1.2; the surface energy is untested."}, "notes": ["The cut breaks 15.8 Mg–Mg (3.18 Å) and 13.6 Mg–Ge (2.76 Å) bonds per nm², for the two new faces together.", "The Mg–Mg pairs were taken for bonds by their distances alone. Here those atoms are at most weakly bonded to each other, so those pairs are better read as contacts.", "The slab is bare and stoichiometric. A learned potential (PET-OMat) chose its cut and starting positions, from which r²SCAN relaxed it, with its middle held. A reconstruction may have been missed."], "caution": "The crystal's structure or ground state is in some doubt; see the notes after the results.", "values": {"surface_energy_J_per_m2": 0.83, "ionisation_energy_eV": 3.78, "electron_affinity_eV": 3.34, "ionisation_energy_hse06_eV": 3.86, "electron_affinity_hse06_eV": 3.35, "gap_at_face_eV": 0.44, "tensile_surface_stress_averaged_over_directions_N_per_m": 0.4, "outer_atoms_move_out_from_slab_middle_A": {"Mg": -0.13}}, "structure": {"cell": {"a": 6.367}, "sites": [["Mg", "8c", 0.25, 0.25, 0.25], ["Ge", "4a", 0, 0, 0]], "relaxed_in": "r²SCAN", "starting_structure": "a measured one from the Crystallography Open Database", "slab": {"atoms": 42, "thickness_A": 20.4, "surface_cell": {"a": 4.5, "b": 10.07, "gamma": 77.1}}}, "ground_state": {"method": "r²SCAN", "program": "dft", "energy_above_hull_meV_per_atom": 0, "magnetic_order": "none"}, "notes_on_the_results": {"notes": ["The remaining notes are on the crystal's structure and ground state.", "In r²SCAN, a gap as narrow as this crystal's is often half the real one, or less."]}, "run_times": {"this_property": ["The learned potential PET-OMat, first guess at the structure, which DFT may not use (3 atoms): 14 s on 4 vCPUs (AMD EPYC).", "The learned potential PET-OMat, screening and relaxations of candidate slabs, 3 runs (at most 128 atoms): from 31 s (1 face) to 71 s (8 faces) on 16 vCPUs, summing to 2.3 min.", "r²SCAN relaxation in a fixed cell (12 atoms, 25 k-points, cell with vacuum, 3 steps): 20 s on 4 vCPUs (AMD EPYC).", "r²SCAN relaxation in a fixed cell, 7 runs (cell with vacuum): from 20 s (18 atoms, 25 k-points, 4 steps) to 4.6 min (60 atoms, 10 k-points, 3 steps) on 16 vCPUs, summing to 10 min.", "r²SCAN single point, 9 runs: from 3 s (3 atoms, 490 k-points) to 36 s (21 atoms, 35 k-points, cell with vacuum) on 4 vCPUs (AMD EPYC), summing to 2.0 min.", "r²SCAN single point, 7 runs (cell with vacuum): from 12 s (30 atoms, 8 k-points) to 2.0 min (60 atoms, 21 k-points) on 16 vCPUs, summing to 5.4 min.", "r²SCAN single point with band energies, 4 runs (cell with vacuum): from 8 s (18 atoms, 49 k-points, bands at 12 k-points) to 3.5 min (60 atoms, 21 k-points, bands at 18 k-points) on 16 vCPUs, summing to 5.1 min.", "r²SCAN single point with band energies, 2 runs (3 atoms, bands at 1 k-point): 2 s (6×6×6 k-mesh) and 2 s (7×7×7 k-mesh) on 4 vCPUs (AMD EPYC).", "HSE06 single point with band energies (3 atoms, 6×6×6 k-mesh, bands at 1 k-point): 8 s on 16 vCPUs (Intel Xeon).", "HSE06 single point, 4 runs (cell with vacuum): from 21 s (12 atoms, 16 k-points) to 42 min (42 atoms, 8 k-points) on 16 vCPUs, summing to 67 min.", "Together these used 24 vCPU-hours.", "These runs were for 4 cuts of its faces together."]}}